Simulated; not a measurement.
{"formula": "La8Ga2Si", "space_group": "C2/m", "property": "relaxed structure and formation energy", "method": {"name": "r²SCAN", "program": "dft", "known_error": "On alloys and other crystals with few anions or none in our tests, it missed measured formation enthalpies by 0.05 eV per atom and volumes by 1.5% on average. Its competing phases and elements may have used any of our builds. Put on one zero, their energies agreed within 0.13 meV per atom in nine of ten, but about one magnetic run in fifty ended in another state."}, "notes": ["A learned potential took the relaxation's first steps, and DFT finished it. No distortion of lower symmetry was looked for, except any that an order of spins or orbitals brings, so the crystal may be unstable against one.", "The hull is built from a list of measured and predicted phases of these elements, in the same method. Most of those were relaxed by a learned potential and then loosely by DFT, which in a few left the potential's cell as it was.", "The states at the Fermi level are averaged over about 0.1 eV.", "A label such as La1 counts that element's sites, in the structure's order.", "The formation energy is relative to double hcp La, α-Ga and diamond Si.", "Our list of phases has no other structure of this formula, so none was compared."], "structure": {"cell": {"a": 19.135, "b": 5.181, "c": 7.152, "beta": 108.87}, "sites": [["La", "4i", 0.0887, 0, 0.4592], ["La", "4i", 0.158, 0, 0.9726], ["La", "4i", 0.2906, 0, 0.6884], ["La", "4i", 0.4948, 0, 0.2297], ["Ga", "4i", 0.3277, 0, 0.2785], ["Si", "2a", 0, 0, 0]], "relaxed_in": "r²SCAN", "before_relaxation": {"source": "a calculated one from the Alexandria database", "space_group": "C2/m", "cell": {"a": 19.003, "b": 5.173, "c": 7.182, "beta": 108.34}, "sites": [["La", "4i", 0.09, 0, 0.4578], ["La", "4i", 0.1581, 0, 0.9704], ["La", "4i", 0.291, 0, 0.6895], ["La", "4i", 0.493, 0, 0.2288], ["Ga", "4i", 0.3265, 0, 0.28], ["Si", "2a", 0, 0, 0]]}}, "values": {"formation_energy_eV_per_atom": -0.393, "energy_above_hull_meV_per_atom": 47, "cohesive_energy_eV_per_atom": 4.19, "band_gap_eV": 0.0, "states_at_fermi_level_per_eV_per_atom": 0.92, "unenhanced_sommerfeld_coefficient_mJ_per_K2_per_mol_of_atoms": 2.16, "density_g_per_cm3": 6.33, "volume_Å3_per_atom": 30.5, "magnetic_order": "none", "dimensions_of_bonding": 3, "is_polar": false, "nearest_neighbours_Å": {"La–Si": 3.09, "La–Ga": 3.21}, "neighbours": {"La1": "1 Si at 3.17 Å, 7 La at 3.28 to 3.84 Å and 2 Ga at 3.29 Å", "La2": "1 Si at 3.09 Å, 3 Ga (2 at 3.21 and 1 at 3.28 Å) and 6 La at 3.47 to 3.82 Å", "La3": "3 Ga (1 at 3.23 and 2 at 3.50 Å) and 9 La at 3.47 to 3.96 Å", "La4": "2 Si at 3.09 Å, 9 La (3 at 3.28 to 3.35 and 6 at 3.81 to 4.06 Å) and 1 Ga at 3.33 Å [1 more Ga at 4.02 Å]", "Ga": "9 La at 3.21 to 3.50 Å", "Si": "8 La (6 at 3.09 and 2 at 3.17 Å)"}, "lowest_mixture_of_other_formulas": [{"formula": "La3Ga", "space_group": "P2_1/c", "share_of_atoms": 0.727, "formation_energy_eV_per_atom": -0.38, "structure_is_from": "our own calculations"}, {"formula": "La5Si3", "space_group": "I4/mcm", "share_of_atoms": 0.242, "formation_energy_eV_per_atom": -0.676, "structure_is_from": "the Materials Project"}, {"formula": "La", "share_of_atoms": 0.03}], "energy_above_that_mixture_meV_per_atom": 47}, "notes_on_the_results": {"notes": ["No lower state came from starting with parallel or opposed spins."]}, "run_times": {"relaxation_and_ground_state": ["The learned potential PET-MAD, first guess at the structure, which DFT may not use (11 atoms): 10 s on 4 vCPUs (AMD EPYC).", "r²SCAN single point, 3 runs (11 atoms): from 20 s (120 k-points, light settings) to 48 s (36 k-points, spin-polarised) on 4 vCPUs (AMD EPYC), summing to 90 s.", "r²SCAN single point, 17 runs: from 12 s to 33 s (both of those: 11 atoms, 120 k-points, spin-polarised, light settings) on 16 vCPUs (AMD EPYC), summing to 6.9 min.", "r²SCAN relaxation (11 atoms, 120 k-points, 9 steps): 27 s on 16 vCPUs (AMD EPYC).", "r²SCAN single point with band energies (11 atoms, 144 k-points, bands at 216 k-points): 24 s on 16 vCPUs (AMD EPYC).", "Together these used 2.2 vCPU-hours."]}}